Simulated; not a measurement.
{"formula": "K2Se2O7", "space_group": "C2/c", "property": "lattice thermal conductivity", "of": {"temperature_K": 300}, "method": {"name": "the phonons' Boltzmann equation with three-phonon, four-phonon and isotope scattering, and wave-like tunnelling between branches, on forces from r²SCAN", "program": "The DFT code, phono3py 4.13 and FourPhonon 1.3, with our own scripts for the force constants", "known_error": "In our tests near 300 K, some in PBEsol, crystals that were too anharmonic for this method or had imaginary modes came out at 0.3 to 4 times the measured value."}, "notes": ["The crystal is taken as perfectly ordered, and any mixing of its elements on one kind of site, as in a solid solution, would usually lower the conductivity, and greatly if their masses differ widely.", "An element's sites are numbered in the order in which the structure lists them.", "Wavevectors q are in the reciprocal axes of the conventional cell.", "The remaining notes are on the crystal's structure and ground state.", "The gap in r²SCAN is typically 20 to 30% too narrow, by our tests."], "caution": "Some of these results are doubtful; see the notes after them.", "structure": {"cell": {"a": 12.833, "b": 7.536, "c": 7.499, "beta": 93.84}, "sites": [["K", "8f", 0.1454, 0.1469, 0.3668], ["Se", "8f", 0.1064, 0.321, 0.8717], ["O", "4e", 0, 0.5655, 0.25], ["O", "8f", 0.0557, 0.1988, 0.0216], ["O", "8f", 0.1632, 0.2001, 0.7279], ["O", "8f", 0.174, 0.4889, 0.9462]], "relaxed_in": "r²SCAN", "starting_structure": "a calculated one from the Materials Project"}, "values": {"conductivity_W_per_m_K": null}, "ground_state": {"method": "r²SCAN", "program": "dft", "energy_above_hull_meV_per_atom": 0, "magnetic_order": "none"}, "notes_on_the_results": {"notes": ["The conductivity isn't settled, since the calculation gives its phonons a mean width of 19.8% of their frequencies, counting none as over 100%, which is too wide for the method, whose limit is 8%. That width may be the method's error, since the crystal has stiff bonds, with phonons up to 991 cm⁻¹, and where such bonds swing, as in a molecular ion, this method can overstate four-phonon scattering. Without four-phonon scattering, whose calculated rates are unsure once they are so high, the mean width would be 5.4%. The fitted force constants give no imaginary phonon.", "The solution itself came to 0.57 W/(m K), as a mean over directions. That and the figures below may be far off, and count as no values. In our tests, crystals that were too anharmonic mostly came out at 0.4 to 0.9 times their measured conductivities, but CuI at 4 times. The force constants were fitted to the forces in 70 randomly displaced supercells, with Born charges found by perturbation theory with r²SCAN.", "By direction, the solution came to 0.62 W/(m K) along a, 0.51 along b and 0.58 along c, and its principal values are 0.51, 0.56 and 0.64. The lowest lies along b.", "The heat capacity is 1.93 MJ/(m³ K). In displacements as large as classical thermal motion's, the cubic forces are 17% of the harmonic ones. The strongest bonds set that figure, which says little of a loosely held atom. Over all the modes, most of which carry little heat, the phonons' widths are on average 19.8% of their frequencies, and would be 5.4% without four-phonon scattering. Four-phonon collisions make 54% of the scattering of those that carry the heat.", "Half of the heat is carried by phonons below 52 cm⁻¹, and nine tenths below 385, in a spectrum that reaches 991 and whose widest gap runs from 676 to 881. Half is carried by free paths of over 1.4 nm, in modes that hold 1.7% of the heat capacity. Half is carried by phonons that are faster than 1.8 km/s, and half by those that live longer than 0.88 ps. These medians follow whichever modes still carry the heat, so more scattering can raise them.", "By frequency, in steps of 100 cm⁻¹ from zero, the shares of the heat are 59, 9, 1, 23, 3, 0 and 5%, with 1% above 700. By branch, counted from the lowest at each wavevector, the first 6 carry 14, 22, 6, 9, 3 and 2%, and the other 60 together 45%.", "These are the 8 modes with the largest shares of the heat on this mesh of 294 wavevectors, each with its number of equivalent wavevectors, its frequency, speed and lifetime, and their joint share: branch 4 at q = (1/3, 0, 0), ×2, 34 cm⁻¹, 3.7 km/s, 2.6 ps, 3.4%; branch 1 at q = (0, 0, 1/7), ×2, 12 cm⁻¹, 1.9 km/s, 12 ps, 2.6%; branch 2 at q = (1/3, 0, 0), ×2, 17 cm⁻¹, 2.0 km/s, 5.7 ps, 2.1%; branch 2 at q = (1/3, 0, 1/7), ×2, 26 cm⁻¹, 2.4 km/s, 5.3 ps, 2.0%; branch 2 at q = (0, 1/7, 0), ×2, 12 cm⁻¹, 1.9 km/s, 8.7 ps, 1.9%; branch 2 at q = (0, 1/7, 1/7), ×4, 22 cm⁻¹, 2.4 km/s, 2.8 ps, 1.8%; branch 1 at q = (0, 1/7, 1/7), ×4, 16 cm⁻¹, 1.8 km/s, 4.6 ps, 1.8%; branch 2 at q = (0, 0, 1/7), ×2, 13 cm⁻¹, 2.1 km/s, 6.2 ps, 1.7%. The modes nearest Γ also stand for the longer waves that the mesh misses, so their shares, and those of the lowest frequencies, depend on the mesh. The four-phonon rates are sampled at random, so the lifetime and share of a mode that is scattered mostly that way can be far off.", "It would be 62% higher without four-phonon scattering, the same with one isotope of each element, and the same by relaxation times, which treat every collision as resisting the flow. Tunnelling between modes gives 66% of it, or 0.38 W/(m K), which is left out of the shares of the heat above. Our own correction for the longest sound waves, which phono3py's mesh samples poorly, gives 4% of the conductivity. In grains of 100 nm, whose walls scatter every phonon, it is 0.56 W/(m K), or 98% as much. That includes 0.38 W/(m K) of tunnelling, which was calculated again with the walls' scattering added to the modes' widths. Of the heat in those grains, tunnelling aside, half is carried below 54 cm⁻¹ and nine tenths below 390, and the lowest three branches carry 41%. With tunnelling, the conductivity within such a grain is 0.61 W/(m K) along a, 0.51 along b and 0.57 along c. Tunnelling isn't calculated again for the mean values without four-phonon scattering and with one isotope of each element, but is held at 0.38 W/(m K).", "By the fitted force constants, the lowest optical mode at Γ is 26 cm⁻¹, with 46% of its kinetic energy on O (29% on O4 and 13% on O3), 32% on Se and 22% on K; and the lowest mode of the waves that double the cell, at the zone-boundary point q = (1, 0, 0), is 24 cm⁻¹, with 39% of its kinetic energy on K, 38% on O (19% on O3 and 15% on O4) and 23% on Se. Under 40 cm⁻¹ the fit can be off by tens of cm⁻¹, and can hide a weak instability. A mode can be low because its atoms are heavy, so these shares needn't show which atom is held most loosely.", "At 300 K its phonons are strongly damped. Heat then also shifts their frequencies, which is left out, and can change the value by a third or more. The widths and the four-phonon share may be too high, and the conductivity too low, since the crystal has stiff bonds, with phonons up to 991 cm⁻¹, and where such bonds swing, as in a molecular ion, this method can overstate four-phonon scattering.", "A separate calculation of its harmonic spectrum, by frozen waves, found no imaginary mode at its own wavevectors.", "The remaining notes are on the crystal's structure and ground state.", "Learned potentials relaxed some other structures of this formula and put them higher, and DFT didn't calculate them, so one may still be lower."]}, "run_times": {"this_property": ["Drawing of randomly displaced supercells: 2 s on 4 vCPUs (AMD EPYC).", "r²SCAN single point, 74 runs: from 6 s (66 atoms, 4 k-points) to 30 s (110 atoms, 2×2×2 k-mesh) on 16 vCPUs (AMD EPYC), summing to 18 min.", "r²SCAN DFPT permittivity and Born charges with their ground state (22 atoms, 3×3×3 k-mesh, further k-points of its own for the field's response): 20 s on 16 vCPUs (AMD EPYC).", "phono3py and FourPhonon, phonon Boltzmann transport with three-phonon scattering and randomly sampled four-phonon processes, after a fit of force constants to given forces (22 atoms, 294 three-phonon q-points): 8.1 min on 16 vCPUs (AMD EPYC).", "Together these used 7.0 vCPU-hours."]}}